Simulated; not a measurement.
{"formula": "Tl3Cu3Ta2S8", "space_group": "C2", "property": "point defect", "of": {"defect": "Eu on Cu's site", "site": ["Cu", "4c", 0.1263, 0.2452, 0.6808]}, "method": {"name": "DD-RSH-CAM supercell at one k-point, with the atoms held where r²SCAN+rVV10 left them after a search in PBEsol, and corrected for its size", "program": "VASP 6.6.1, with our DFT code for the band gap and the permittivities, and pydefect 0.10.1 for the correction", "known_error": "Levels of a 4f shell weren't checked against measurement, but in r²SCAN Eu's lay 1.1 and 2.9 eV nearer the valence band, in two crystals, than an empirical model of spectra puts them."}, "notes": ["Charges from +2 to −2 were calculated, in a supercell of 64 atoms whose images lie 11.7 Å apart. There, at one mean-value k-point, away from Γ, VASP relaxed 20 defect structures with PBEsol, and then, with r²SCAN+rVV10, the best at each charge that the defect held. A relaxation stops, often at its first step in the second functional, once it is predicted to gain under 4 meV more in the first or 8 meV in the second, and that gain is counted. One that runs out of steps may have up to 50 meV left. The size correction (after Kumagai and Oba) uses a static permittivity of 13.4 to 18.8 by axis. Of two sites it is on the one that is lowest at a charge of +2, by 0.35 eV in PBEsol. Its other charges were started only there, and on another site its levels may differ.", "Each charge's spin was set by Hund's rule.", "The remaining notes are on the crystal's structure and ground state.", "r²SCAN+rVV10 puts Cu's and Ag's filled d levels too high, so such a compound's gap is typically 0.6 to 1.1 eV too narrow, and can close.", "With spin–orbit coupling a gap in r²SCAN+rVV10 is usually too narrow, so it needn't be nearer the real one than the gap without."], "caution": "Some of these results are doubtful; see the notes after them.", "structure": {"cell": {"a": 19.234, "b": 5.514, "c": 7.237, "beta": 96.31}, "sites": [["Tl", "2a", 0, 0, 0], ["Tl", "4c", 0.1785, 0.5091, 0.2071], ["Cu", "2b", 0, 0.747, 0.5], ["Cu", "4c", 0.1263, 0.2452, 0.6808], ["Ta", "4c", 0.1317, 0.7449, 0.6911], ["S", "4c", 0.0383, 0.5094, 0.7564], ["S", "4c", 0.0945, 0.9798, 0.436], ["S", "4c", 0.1663, 1.0016, 0.9319], ["S", "4c", 0.2191, 0.4918, 0.6293]], "relaxed_in": "r²SCAN+rVV10", "starting_structure": "a calculated one from the Materials Project"}, "values": {"stable_charges": null, "transition_levels": null}, "ground_state": {"method": "r²SCAN+rVV10", "program": "our DFT code", "energy_above_hull_meV_per_atom": 0, "magnetic_order": "none"}, "notes_on_the_results": {"notes": ["VASP then ran DD-RSH-CAM on three of the defect's structures and on the perfect cell, with the atoms held. Those are the states that were stable in r²SCAN or might become so, with any other spin that lay lowest in PBEsol but that neither of the two could hold, and the hybrid hasn't tested any other charge. The valence-band top is the perfect cell's highest level, moved by r²SCAN's step from its k-point to the true top, and the gap of 3.1 eV is DD-RSH-CAM's by our DFT code. These values leave out spin–orbit coupling, which narrows the ground state's gap by 0.22 eV. DD-RSH-CAM's share of exact exchange falls from 100% at short range to 16% at long range, which is the inverse of the crystal's electronic permittivity, and is half way between at 0.4 Å. Where a band edge is made of d levels whose shell isn't full, DD-RSH-CAM's gap can be far too wide: by 1 to 3 eV in the monoxides from MnO to NiO (Liu et al., 2020, J. Phys.: Condens. Matter 32, 015502). In our tests it is 0.7 eV too wide in TiO₂, whose shell is empty, and in LiCoO₂, whose cobalt has no moment, it is 6.5 eV where HSE06 gives 4.2. In our tests DD-RSH-CAM gives Cu₂O its measured gap, but makes those of CuCl, CuBr and CuI 0.5 to 0.8 eV too wide.", "Its levels in DD-RSH-CAM aren't settled, since not every run finished soundly.", "Counting from the valence-band top, the study from r²SCAN+rVV10's energies, in HSE06's gap of 2.6 eV, has (+1/0) at 2.31 eV. That puts (+1/0) 0.31 eV below HSE06's conduction-band bottom.", "These further numbers aren't settled. By DD-RSH-CAM's own states, at +1 and 0, (+1/0) lies 1.50 eV below the conduction-band bottom."]}, "run_times": {"this_property": ["Our DFT code, r²SCAN DFPT permittivity and Born charges with their ground state (16 atoms, 48 k-points, further k-points of its own for the field's response): 37 s on 16 vCPUs (AMD EPYC).", "Our DFT code, RPA@r²SCAN dielectric matrix at one q-point with its ground state (16 atoms, 4 k-points, 1,591 empty bands, 150 eV screening cutoff): 1.9 min on 16 vCPUs (Intel Xeon).", "Our DFT code, DD-RSH-CAM single point (16 atoms, 30 k-points): 2.4 min on 16 vCPUs (AMD EPYC).", "Our DFT code, DD-RSH-CAM's screened stand-in single point with band energies (16 atoms, 30 k-points, bands at 2 k-points): 2.7 min on 16 vCPUs (AMD EPYC).", "Our DFT code, r²SCAN single point (16 atoms, 30 k-points): 19 s on 4 vCPUs (AMD EPYC).", "Our DFT code, r²SCAN single point (16 atoms, 135 k-points): 12 s on 16 vCPUs (AMD EPYC).", "Our DFT code, r²SCAN single point with band energies, 2 runs (16 atoms, 30 k-points): 11 s (bands at 27 k-points) and 27 s (bands at 79 k-points) on 16 vCPUs (AMD EPYC).", "Our DFT code, HSE06 single point with band energies (16 atoms, 30 k-points, bands at 2 k-points): 3.1 min on 16 vCPUs (Intel Xeon).", "Our DFT code, r²SCAN single point with band energies (16 atoms, 48 k-points, bands at 4 k-points): 36 s on 4 vCPUs (Intel Xeon).", "Our DFT code, r²SCAN DFPT Γ-point phonons, permittivity and Born charges with their ground state (16 atoms, 48 k-points, further k-points of its own for the field's response): 2.4 min on 16 vCPUs (Intel Xeon).", "Our DFT code, r²SCAN DFPT Γ-point phonons with their ground state (16 atoms, 162 k-points): 4.1 min on 16 vCPUs (Intel Xeon).", "pydefect, finite-size charge corrections, 20 runs: 1 to 4 s each on 4 vCPUs, summing to 49 s.", "Its runs, timed or not, include those on the perfect crystal, and the semilocal search for the defect's structures."]}}